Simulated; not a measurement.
{"formula": "Sr2TaVO6", "space_group": "I4/m", "property": "relaxed structure and formation energy", "method": {"name": "r²SCAN+U (U = 1 eV on V)", "program": "dft", "known_error": "On oxides and halides with a U in our tests, it missed measured formation enthalpies by 0.03 eV per atom and volumes by 1% on average. Its competing phases and elements may have used any of our builds. Put on one zero, their energies agreed within 0.13 meV per atom in nine of ten, but about one magnetic run in fifty ended in another state."}, "notes": ["A learned potential took the relaxation's first steps, and DFT finished it. No distortion of lower symmetry was looked for, except any that an order of spins or orbitals brings, so the crystal may be unstable against one.", "The values with spin–orbit coupling rest on a further run, with no atom moved and the spins started along c. All the others leave it out.", "The hull is built from a list of measured and predicted phases of these elements, in the same method. Most of those were relaxed by a learned potential and then loosely by DFT, which in a few left the potential's cell as it was.", "The energies of the metals with a U, and of O₂, F₂ and Cl₂, each have a shift that is fitted to measured formation enthalpies.", "A label such as O1 counts that element's sites, in the structure's order.", "The formation energy is relative to fcc Sr (ferromagnetic in r²SCAN, unlike the real metal; the moments lower that metal by about 8 meV per Sr atom), bcc Ta, V's fitted energy and O₂'s fitted energy.", "The relaxed crystal is itself among the listed phases, one from the Materials Project.", "Its gap is called direct or indirect in the zone of the magnetic cell, which is twice as large as the crystal's primitive cell and folds its bands.", "In our tests on oxides, the gap in r²SCAN with a U missed measured ones by 0.5 eV on average, and was about as often too wide as too narrow.", "r²SCAN+U can choose the wrong magnetic order, or give one to a crystal that really has none."], "caution": "Some of these results are doubtful; see the notes after them.", "values": {"formation_energy_eV_per_atom": -3.248, "energy_above_hull_meV_per_atom": 0, "band_gap_eV": 0.77, "gap_is_direct": false, "least_direct_gap_eV": 0.84, "density_g_per_cm3": 6.71, "volume_Å3_per_atom": 12.45, "magnetic_order": "antiferromagnetic", "kind_of_order_is_decided_in_this_method": true, "net_moment_μB_per_formula_unit": 0.0, "formation_energy_with_spin_orbit_eV_per_atom": -3.247, "band_gap_with_spin_orbit_eV": 0.77, "dimensions_of_bonding": 3, "is_polar": false, "nearest_neighbours_Å": {"Ta–O": 1.98, "V–O": 1.98, "Sr–O": 2.63}, "neighbours": {"Sr": "12 O (4 at 2.63, 4 at 2.77 and 4 at 3.02 Å) [SrO₁₂ cuboctahedron]", "Ta": "6 O at 1.98 Å [TaO₆ octahedron]", "V": "6 O (4 at 1.98 and 2 at 2.07 Å) [VO₆ octahedron]", "O1": "1 Ta at 1.98 Å, 1 V at 2.07 Å (Ta–O–V 180°) and 4 Sr at 2.77 Å", "O2": "1 V at 1.98 Å, 1 Ta at 1.98 Å (V–O–Ta 164°) and 4 Sr (2 at 2.63 and 2 at 3.02 Å)"}, "shortest_distances_of_other_pairs_Å": {"Sr–Ta": 3.43, "Sr–V": 3.43, "Sr–Sr": 3.92, "Ta–V": 3.92}, "lowest_mixture_of_other_formulas": [{"formula": "Sr3Ta2VO9", "space_group": "P-3m1", "share_of_atoms": 0.75, "formation_energy_eV_per_atom": -3.286, "structure_is_from": "Alexandria"}, {"formula": "Sr3V2O8", "space_group": "R-3m", "share_of_atoms": 0.163, "formation_energy_eV_per_atom": -3.057, "structure_is_from": "the Materials Project"}, {"formula": "SrV2O4", "space_group": "Pmmn", "share_of_atoms": 0.087, "formation_energy_eV_per_atom": -2.745, "structure_is_by_analogy": true}], "energy_above_that_mixture_meV_per_atom": -46}, "structure": {"cell": {"a": 5.548, "c": 8.092}, "sites": [["Sr", "4d", 0, 0.5, 0.25], ["Ta", "2a", 0, 0, 0], ["V", "2b", 0, 0, 0.5], ["O", "4e", 0, 0, 0.2447], ["O", "8h", 0.2141, 0.286, 0]], "relaxed_in": "r²SCAN+U (U = 1 eV on V)", "before_relaxation": {"source": "a calculated one from the Materials Project", "space_group": "I4/m", "cell": {"a": 5.61, "c": 8.187}, "sites": [["Sr", "4d", 0, 0.5, 0.25], ["Ta", "2a", 0, 0, 0], ["V", "2b", 0, 0, 0.5], ["O", "4e", 0, 0, 0.244], ["O", "8h", 0.2091, 0.2891, 0]]}}, "notes_on_the_results": {"notes": ["Through its 12 O, Sr shares faces with 6 Sr, 4 Ta and 4 V, and corners with 12 Sr. Through its 6 O, Ta shares faces with 8 Sr, and corners with 6 V. Through its 6 O, V shares faces with 8 Sr, and corners with 6 Ta.", "Another structure of this formula, one from the Materials Project in space group C2/m, lies 3 meV per atom above the crystal, which counts as a tie, and has nearly the same volume.", "Occupations of the d shells' natural orbitals, out of 1 for each spin, with U = 1 eV on V: V, majority 0.97 × 2, 0.27, 0.21, 0.15 and minority 0.23, 0.20, 0.11, 0.09 × 2.", "The electrons with a U may settle in several states, and this is the lowest that a search found in this cell."]}, "run_times": {"relaxation_and_ground_state": ["r²SCAN+U single point, 7 runs: from 10 s (10 atoms, 4×4×4 k-mesh, spin-polarised) to 30 s (10 atoms, 5×5×5 k-mesh, spin-polarised, light settings) on 4 vCPUs (AMD EPYC), summing to 2.1 min.", "r²SCAN+U single point, 6 runs (spin-polarised): from 9 s (10 atoms, 144 k-points, light settings) to 29 s (10 atoms, 384 k-points) on 16 vCPUs (AMD EPYC), summing to 1.7 min.", "r²SCAN+U search for the lowest filling of the orbitals, 2 runs (spin-polarised, light settings): 14 s (20 atoms, 12 k-points) and 69 s (10 atoms, 3×3×3 k-mesh) on 4 vCPUs (AMD EPYC).", "r²SCAN+U relaxation, 5 runs (spin-polarised): from 23 s (10 atoms, 144 k-points, 6 steps) to 42 s (10 atoms, 150 k-points, 6 steps) on 16 vCPUs (AMD EPYC), summing to 2.7 min.", "r²SCAN+U single point with band energies, 3 runs (20 atoms, spin-polarised): from 14 s (60 k-points, bands at 12 k-points) to 66 s (150 k-points, bands at 275 k-points) on 16 vCPUs (AMD EPYC), summing to 99 s.", "r²SCAN+U+SOC single point with band energies (20 atoms, 60 k-points, bands at 12 k-points): 3.1 min on 16 vCPUs (AMD EPYC).", "Together these used 2.7 vCPU-hours."]}}